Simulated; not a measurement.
{"formula": "AuCr2HS4", "space_group": "P-6m2", "property": "relaxed structure and formation energy", "method": {"name": "r²SCAN", "program": "dft", "known_error": "On compounds other than oxides and halides in our tests, it missed measured formation enthalpies by 0.06 eV per atom and volumes by 1.6% on average. Its competing phases and elements may have used any of our builds. Put on one zero, their energies agreed within 0.13 meV per atom in nine of ten, but about one magnetic run in fifty ended in another state."}, "notes": ["A learned potential took the relaxation's first steps, and DFT finished it. No distortion of lower symmetry was looked for, except any that an order of spins or orbitals brings, so the crystal may be unstable against one.", "The values with spin–orbit coupling rest on a further run, with no atom moved and the spins started along c. All the others leave it out.", "The hull is built from a list of measured and predicted phases of these elements, in the same method. Most of those were relaxed by a learned potential and then loosely by DFT, which in a few left the potential's cell as it was.", "In our tests the cohesive energies of 22 transition metals missed by 0.4 eV per atom on average, and a compound carries its elements' errors in proportion.", "A label such as S1 counts that element's sites, in the structure's order.", "Our list of phases has no other structure of this formula, so none was compared.", "With spin–orbit coupling a gap in r²SCAN is usually too narrow, so it needn't be nearer the real one than the gap without.", "r²SCAN can choose the wrong magnetic order, or give one to a crystal that really has none."], "caution": "Some of these results are doubtful; see the notes after them.", "values": {"formation_energy_eV_per_atom": -0.718, "energy_above_hull_meV_per_atom": 26, "cohesive_energy_eV_per_atom": 3.79, "band_gap_eV": 1.51, "gap_is_direct": false, "least_direct_gap_eV": 2.0, "density_g_per_cm3": 5.08, "volume_Å3_per_atom": 17.57, "magnetic_order": "antiferromagnetic", "kind_of_order_is_decided_in_this_method": true, "net_moment_μB_per_formula_unit": 0.0, "formation_energy_with_spin_orbit_eV_per_atom": -0.713, "band_gap_with_spin_orbit_eV": 1.41, "dimensions_of_bonding": 3, "is_polar": false, "nearest_neighbours_Å": {"H–S": 1.63, "Au–S": 2.3, "Cr–S": 2.4}, "neighbours": {"Au": "2 S at 2.30 Å (180° apart)", "Cr": "6 S at 2.40 Å [CrS₆ octahedron, angles 85 to 95°]", "H": "2 S at 1.63 Å (180° apart)", "S1": "1 Au at 2.30 Å and 3 Cr at 2.40 Å", "S2": "1 H at 1.63 Å and 3 Cr at 2.40 Å"}, "shortest_distances_of_other_pairs_Å": {"Au–Au": 3.55, "Cr–Cr": 3.55}, "lowest_mixture_of_other_formulas": [{"formula": "AuCrS2", "space_group": "R-3m", "share_of_atoms": 0.5, "formation_energy_eV_per_atom": -0.756}, {"formula": "Cr(SH)S", "space_group": "Pnma", "share_of_atoms": 0.5, "formation_energy_eV_per_atom": -0.731, "structure_is_by_analogy": true}], "energy_above_that_mixture_meV_per_atom": 26}, "structure": {"cell": {"a": 3.551, "c": 12.873}, "sites": [["Au", "1a", 0, 0, 0], ["Cr", "2h", "1/3", "2/3", 0.2759], ["H", "1f", "2/3", "1/3", 0.5], ["S", "2g", 0, 0, 0.1785], ["S", "2i", "2/3", "1/3", 0.3735]], "relaxed_in": "r²SCAN", "before_relaxation": {"source": "a calculated one from the Open Quantum Materials Database", "space_group": "P-6m2", "cell": {"a": 3.545, "c": 12.893}, "sites": [["Au", "1a", 0, 0, 0], ["Cr", "2h", "1/3", "2/3", 0.2768], ["H", "1f", "2/3", "1/3", 0.5], ["S", "2g", 0, 0, 0.1801], ["S", "2i", "2/3", "1/3", 0.3735]]}}, "notes_on_the_results": {"notes": ["Through its 6 S, Cr shares edges with 6 Cr. That count leaves out Au.", "The formation energy is relative to fcc Au, antiferromagnetic bcc Cr, H₂ molecules and orthorhombic S₈.", "The band gap is indirect, from Γ to a point near k = (0.36, 0, 0.08). The least direct gap lies at a point near k = (0.25, 0, 0). Here k is in the reciprocal axes of the conventional cell.", "Without a U, the gap in r²SCAN of a compound with moments on an open d shell can be several times too narrow."]}, "run_times": {"relaxation_and_ground_state": ["The learned potential PET-OMat, first guess at the structure, which DFT may not use (8 atoms): 8 s on 4 vCPUs (Intel Xeon).", "r²SCAN single point, 13 runs: from 8 s (8 atoms, 98 k-points, light settings) to 27 s (8 atoms, 363 k-points, spin-polarised) on 4 vCPUs (Intel Xeon), summing to 3.7 min.", "r²SCAN single point, 2 runs (32 atoms, 24 k-points, spin-polarised, light settings): 17 to 30 s each on 16 vCPUs (Intel Xeon).", "r²SCAN relaxation (8 atoms, 98 k-points, spin-polarised, 6 steps): 27 s on 4 vCPUs (Intel Xeon).", "r²SCAN single point with band energies (8 atoms, 363 k-points, bands at 70 k-points, spin-polarised): 10 s on 16 vCPUs (Intel Xeon).", "r²SCAN single point with band energies, 2 runs (8 atoms, spin-polarised): 13 s (72 k-points, bands at 11 k-points) and 27 s (363 k-points, bands at 34 k-points) on 4 vCPUs (Intel Xeon).", "r²SCAN+SOC single point with band energies (8 atoms, 72 k-points, bands at 11 k-points): 19 s on 4 vCPUs (Intel Xeon).", "r²SCAN+SOC single point with band energies (8 atoms, 72 k-points, with a search for the band edges over many further k-points): 9 s on 16 vCPUs (Intel Xeon).", "Together these used 39 vCPU-minutes."]}}